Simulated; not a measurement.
{"formula": "MnTaO4", "space_group": "P2/c", "property": "surface energy and band edges", "of": {"face": "(1 1 -1)", "termination": "O, with O at 0.26 Å, O at 0.55 Å and MnTa at 0.95 Å beneath it as cut"}, "method": {"name": "r²SCAN+U (U = 1.7 eV on Mn) on a slab", "program": "dft", "known_error": "Magnets with a gap are untested, and on ten faces of other crystals ionisation energies were on average 0.8 eV too low in r²SCAN and 0.4 eV off in HSE06, and up to 1.7 and 1.1 too low. No slab in those tests had a U."}, "notes": ["The slab was started in the crystal's magnetic order, and no other was tried at the face.", "The moments are sizes, for each element's outermost atoms, however deep those lie. Each is within a sphere whose radius is about 0.4 of its atom's shortest bond, so a change in that bond at the face changes the value by that alone.", "The cut breaks 9.0 Mn–O (2.06 to 2.13 Å) and 4.5 Ta–O (1.97 Å) bonds per nm², for the two new faces together.", "In the slab's middle, the orbitals that have a U started from the crystal's own filling. Near its faces they went on from a thinner slab's, which had started from that too. The free atoms were slightly shaken. The outer ions' other fillings weren't searched, and one may lie lower.", "The slab is bare and stoichiometric. A learned potential (PET-OMat) chose its cut and starting positions, from which r²SCAN+U relaxed it, with its middle held. A reconstruction may have been missed.", "The values leave out spin–orbit coupling.", "The remaining notes are on the crystal's structure and ground state.", "In our tests on oxides, the gap in r²SCAN with a U missed measured ones by 0.5 eV on average, and was about as often too wide as too narrow.", "r²SCAN+U can choose the wrong magnetic order, or give one to a crystal that really has none."], "caution": "The crystal's structure or ground state is in some doubt; see the notes after the results.", "values": {"surface_energy_J_per_m2": 0.81, "ionisation_energy_eV": 6.25, "electron_affinity_eV": 5.32, "gap_at_face_eV": 0.93, "tensile_surface_stress_averaged_over_directions_N_per_m": 3.2, "outer_atoms_move_out_from_slab_middle_A": {"O": -0.04}, "moment_within_spheres_of_topmost_atoms_μB": {"Mn": 3.28}, "their_moment_within_spheres_in_the_crystal_μB": {"Mn": 3.32}}, "structure": {"cell": {"a": 4.653, "b": 5.695, "c": 4.977, "beta": 92.21}, "sites": [["Mn", "2e", 0, 0.1575, 0.25], ["Ta", "2f", 0.5, 0.6681, 0.25], ["O", "4g", 0.2277, 0.124, 0.5714], ["O", "4g", 0.2779, 0.3866, 0.072]], "relaxed_in": "r²SCAN+U (U = 1.7 eV on Mn)", "starting_structure": "a calculated one from the Alexandria database", "slab": {"atoms": 144, "thickness_A": 17.8, "surface_cell": {"a": 7.56, "b": 11.84, "gamma": 83.9}}}, "ground_state": {"method": "r²SCAN+U", "program": "dft", "energy_above_hull_meV_per_atom": 8, "magnetic_order": "antiferromagnetic"}, "notes_on_the_results": {"notes": ["Shaken and relaxed in DFT, the crystal itself gains a little by distorting, which may have lowered this surface energy by up to 0.04 J/m².", "A calculation of the band edges in HSE06 failed.", "The remaining notes are on the crystal's structure and ground state.", "The crystal lies 8 meV per atom above another structure of this formula, one from the Materials Project in space group P-1."]}, "run_times": {"this_property": ["The learned potential PET-OMat, first guess at the structure, which DFT may not use (24 atoms): 10 s on 4 vCPUs (AMD EPYC).", "The learned potential PET-OMat, screening and relaxations of candidate slabs, 4 runs: from 2.0 min (at most 96 atoms, 1 face) to 6.2 min (at most 96 atoms, 10 faces) on 16 vCPUs, summing to 14 min.", "r²SCAN+U relaxation in a fixed cell, 9 runs (spin-polarised): from 69 s (48 atoms, 15 k-points, cell with vacuum, 6 steps) to 7.5 min (120 atoms, 9 k-points, cell with vacuum, 11 steps) on 16 vCPUs, summing to 33 min.", "r²SCAN+U single point, 12 runs (spin-polarised): from 14 s (24 atoms, 144 k-points) to 5.8 min (144 atoms, 12 k-points, cell with vacuum) on 16 vCPUs (AMD EPYC), summing to 21 min.", "r²SCAN+U single point with band energies, 4 runs (spin-polarised): from 25 s (24 atoms, 72 k-points, bands at 1 k-point) to 12 min (120 atoms, 16 k-points, bands at 17 k-points, cell with vacuum) on 16 vCPUs, summing to 22 min.", "r²SCAN+U single point with band energies (24 atoms, 30 k-points, bands at 1 k-point, spin-polarised): 15 s on 4 vCPUs (AMD EPYC).", "HSE06 single point with band energies (24 atoms, 30 k-points, bands at 5 k-points, spin-polarised): 35 s on 16 vCPUs (AMD EPYC).", "HSE06 single point (48 atoms, 8 k-points, spin-polarised, cell with vacuum): 96 min on 16 vCPUs (Intel Xeon).", "HSE06 single point (72 atoms, 6 k-points, spin-polarised, cell with vacuum): 50 min on 32 vCPUs (Intel Xeon).", "HSE06 single point, unfinished (96 atoms, 6 k-points, spin-polarised, cell with vacuum): 7.5 h on 32 vCPUs (Intel Xeon).", "Together these used 316 vCPU-hours.", "These runs were for 3 cuts of its faces together."]}}